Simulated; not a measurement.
{"formula": "LiBi2IrO6", "space_group": "P2_1/c", "property": "band gap", "method": {"name": "HSE06, without phonons or spin–orbit coupling", "program": "The DFT code (and the DFT code for the ground state's spin–orbit coupling)", "known_error": "In our one test on a magnet of a 4d or 5d metal HSE06's gap was about 2 eV wider than the measured one, and in 44 magnetic insulators of 3d metals it missed by 0.7 eV on average."}, "notes": ["Whether the gap is direct is judged in the zone of the magnetic cell, which is twice as large as the crystal's primitive cell and folds its bands.", "Spin–orbit coupling, which is left out, may narrow or close this gap.", "In our tests on 266 insulators with bismuth, it took 0.45 eV off the gap in the median, and up to 1.7.", "An atomic sphere holds only a third to three quarters of a 4d or 5d ion's spin.", "The remaining notes are on the crystal's structure and ground state.", "The magnetic orders were compared without spin–orbit coupling, which is strong on Ir, and can change which is lowest.", "r²SCAN can choose the wrong magnetic order, or give one to a crystal that really has none."], "caution": "Some of these results are doubtful; see the notes after them.", "structure": {"cell": {"a": 5.474, "b": 5.923, "c": 9.428, "beta": 124.17}, "sites": [["Li", "2a", 0, 0, 0], ["Bi", "4e", 0.2258, 0.0766, 0.7279], ["Ir", "2d", 0.5, 0, 0.5], ["O", "4e", 0.1545, 0.0456, 0.2574], ["O", "4e", 0.2046, 0.668, 0.0232], ["O", "4e", 0.3812, 0.2354, 0.0622]], "relaxed_in": "r²SCAN", "starting_structure": "a guess, made by putting other elements into another crystal's structure, and relaxing or resizing it with learned potentials"}, "values": {"band_gap_eV": 1.32, "gap_type": "indirect", "least_direct_gap_eV": 1.46, "band_gap_with_spin_orbit_eV": null, "sizes_of_the_largest_moments_within_atomic_spheres_μB": {"Ir": 0.79, "O": 0.25}}, "ground_state": {"method": "r²SCAN", "program": "The DFT code, and the DFT code for spin–orbit coupling, in r²SCAN's locally collinear form", "energy_above_hull_meV_per_atom": 7, "band_gap_eV": 0.43, "band_gap_with_spin_orbit_eV": 0.41, "magnetic_order": "antiferromagnetic"}, "notes_on_the_results": {"notes": ["HSE06 can hold up moments and open a false gap in a compound of a 4d or 5d metal that is really a metal, as many ruthenates and molybdates are.", "HSE06 with spin–orbit coupling isn't set up here for magnets. The change that the coupling makes in r²SCAN would leave a gap of 1.29 eV, but what it does to this partly filled shell there needn't hold in HSE06.", "The remaining notes are on the crystal's structure and ground state.", "The two runs' gaps are 0.41 eV with the coupling and 0.44 eV without it. The gap with the coupling is given as it stands, so its difference from the ground state's own gap includes the change of PAW data. The spins' common axis was held where it started, and another may be lower in energy.", "With spin–orbit coupling, Ir's spin density can point many ways within each atom, and r²SCAN has no unique form for that. The run with it takes the locally collinear form, which follows the spin's direction at each point. The gap and Ir's spin can depend strongly on that choice, and on the code. The projected form, which is the DFT code's default and takes only the spin along one axis, tends to give narrower gaps, and the multicollinear form wider ones. None is known to be the most accurate."]}, "run_times": {"this_property": ["HSE06 single point with band energies (40 atoms, 18 k-points, bands at 10 k-points, spin-polarised): 88 s on 32 vCPUs (Intel Xeon)."]}}